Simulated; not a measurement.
{"formula": "BaCa2P2", "space_group": "P-3m1", "property": "dielectric response", "method": {"name": "r²SCAN perturbation theory for the field, and r²SCAN+rVV10 finite displacements for the vibrations, at 0 K", "program": "dft", "known_error": "In our tests against measurements, in r²SCAN, electronic permittivities of main-group and closed-shell compounds were typically 4% too high (65 crystals), and static ones under 20 were 4% off (85, mostly measured at room temperature)."}, "notes": ["The indices and the reflectance, at normal incidence, hold well below the gap and above the vibrations, and the polarisability is by Clausius and Mossotti's relation. A single permittivity is a mean over directions, and the single index and the reflectance follow from the mean electronic permittivity. The principal indices are listed lowest first, and the birefringence is their spread.", "Tensors have x along a and y in the plane of a and b, and a Born tensor is that of the atom at its site's listed position, with a row for each direction of the field.", "The listed frequencies are harmonic, at Γ and transverse, with each degenerate set given once. Stability away from Γ wasn't calculated.", "The remaining notes are on the crystal's structure and ground state.", "The gap in r²SCAN+rVV10 is typically 20 to 30% too narrow, by our tests."], "values": {"static_permittivity": 13.8, "electronic_permittivity": 6.1, "ionic_permittivity": 7.73, "refractive_index": 2.47, "principal_refractive_indices": [2.454, 2.454, 2.503], "birefringence": 0.049, "reflectance_below_the_gap": 0.179, "electronic_polarisability_Å3_per_formula_unit": 23.0, "static_permittivity_tensor": [[13.4, 0, 0], [0, 13.4, 0], [0, 0, 14.7]], "electronic_permittivity_tensor": [[6.02, 0, 0], [0, 6.02, 0], [0, 0, 6.26]], "born_charges_e": [{"site": "Ba", "mean": 2.51, "tensor": [[2.54, 0, 0], [0, 2.54, 0], [0, 0, 2.44]]}, {"site": "Ca", "mean": 1.87, "tensor": [[1.84, 0, 0], [0, 1.84, 0], [0, 0, 1.93]]}, {"site": "P", "mean": -3.13, "tensor": [[-3.11, 0, 0], [0, -3.11, 0], [0, 0, -3.15]]}], "infrared_active_frequencies_cm-1": [87, 135, 212, 250], "permittivity_that_each_adds": [2.3, 1.24, 1.57, 2.62], "other_optical_frequencies_cm-1": [132, 193, 235, 253], "highest_polar_longitudinal_frequency_cm-1": 324}, "structure": {"cell": {"a": 4.752, "c": 7.807}, "sites": [["Ba", "1a", 0, 0, 0], ["Ca", "2d", "1/3", "2/3", 0.3622], ["P", "2d", "1/3", "2/3", 0.7418]], "relaxed_in": "r²SCAN+rVV10", "starting_structure": "a calculated one, made by putting other elements into a structure from the Materials Project or the Crystallography Open Database and relaxing it with the learned potential PET-OMat"}, "ground_state": {"method": "r²SCAN+rVV10", "program": "dft", "energy_above_hull_meV_per_atom": 0, "magnetic_order": "none"}, "notes_on_the_results": {"notes": ["Of the 7.73 that the ions add to the mean permittivity, 2.62 comes from the vibration at 250 cm⁻¹ (kinetic energy 58% P and 42% Ca), 2.30 from that at 87 cm⁻¹ (51% Ba, 29% Ca and 20% P) and 1.57 from that at 212 cm⁻¹ (56% Ca and 42% P). The polar vibrations' mean frequency, weighted by what each adds and taken over inverse squares, is 131 cm⁻¹.", "The lowest optical vibration's kinetic energy is 51% Ba, 29% Ca and 20% P, and the highest one's 53% P and 47% Ca.", "The structure's symmetry forbids piezoelectricity."]}, "run_times": {"this_property": ["r²SCAN+rVV10 finite-difference Γ-point phonons with their ground state (5 atoms, 144 k-points): 13 s on 16 vCPUs (AMD EPYC).", "r²SCAN DFPT permittivity and Born charges with their ground state (5 atoms, 144 k-points, further k-points of its own for the field's response): 25 s on 4 vCPUs (AMD EPYC).", "Together these used 5.1 vCPU-minutes."]}}